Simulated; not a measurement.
{"formula": "Ba2PtBiN", "space_group": "P4/mmm", "property": "optical response and colour of a metal", "method": {"name": "r²SCAN+rVV10", "program": "dft", "known_error": "In our tests on 21 metals, its reflectance near 633 nm missed the measured one by 4 percentage points in the median, but by 19 to 28 in copper, TiN and AuAl₂, and in an earlier test by 38 in VN."}, "notes": ["The spectrum is that of independent particles, without local fields or spin–orbit coupling. The free electrons' damping isn't calculated, but taken as 0.1 eV. The transitions between bands are smeared by 0.1 eV, and their lifetimes, which would smooth peaks and dips, are left out.", "The lowest plasmon is taken as the first energy at which ε₁ rises through zero with an ε₂ under 2, or under 5 if that zero is sharp. The strongest peak of energy loss can lie far higher. Over 8 eV ε₁ often grazes zero, so the plasmon can be many eV wide, and another zero could have counted. Its energy hasn't been tested against measurement."], "caution": "Some of these results are doubtful; see the notes after them.", "values": {"unscreened_plasma_energy_of_free_electrons_eV": 4.31, "least_unscreened_plasma_energy_over_polarisations_eV": 0.93, "polarisation_of_plasmon_and_onset": "along c", "lowest_plasmon_eV": 9.88, "interband_onset_eV": null, "reflectance_percent": {"450 nm": 37, "550 nm": 47, "633 nm": 46, "650 nm": 46}, "permittivity_at_633_nm": {"ε1": 4.3, "ε2": 5.3}, "dip_in_reflectance": {"wavelength_nm": 480, "reflectance_percent": 35}, "interband_ε2": {"0.5 eV": 3.2, "0.75 eV": 3.5, "1 eV": 3.7, "1.25 eV": 4.2, "1.5 eV": 6.4, "2 eV": 5.1, "3 eV": 8.9, "5 eV": 6.7}, "colour_CIELAB": {"L*": 73, "a*": -2, "b*": 10, "C*": 11}, "sunlight_absorbed_by_an_opaque_piece_percent": 54, "daylight_through_a_10_nm_film_percent": 43, "width_of_hyperbolic_range_eV": 2.0, "absorption_of_a_small_sphere_in_water_um2_per_um3": {"400 to 700 nm": 19, "700 to 1350 nm": 3.6}, "mean_interband_ε2_from_800_to_2500_nm": 4.1}, "structure": {"cell": {"a": 6.078, "c": 3.779}, "sites": [["Ba", "2e", 0, 0.5, 0.5], ["Pt", "1a", 0, 0, 0], ["Bi", "1c", 0.5, 0.5, 0], ["N", "1b", 0, 0, 0.5]], "relaxed_in": "r²SCAN+rVV10", "starting_structure": "a calculated one from the Alexandria database"}, "ground_state": {"method": "r²SCAN+rVV10", "program": "dft", "energy_above_hull_meV_per_atom": 47, "magnetic_order": "none"}, "notes_on_the_results": {"notes": ["A reflectance is a flat surface's at normal incidence, and the colour is that of its mirror reflection in daylight. They and ε are means over polarisations. The film is free-standing, and the sunlight is AM1.5G. The sphere is far smaller than the wavelength, and a value for a range is a mean over photon energy. The dip is the lowest clear local minimum from 390 to 750 nm, and its place is only rough.", "The crystal is so anisotropic that the film is calculated from the whole tensor of ε, and not from its mean. The film's value is the daylight that passes through flat grains which are much wider than the wavelength, averaged over all their orientations, for unpolarised light that falls face on. A single crystal 10 nm thick would pass 34 to 51%, depending on its orientation. A film whose grains are far smaller than its thickness would pass 44%, by Bruggeman's effective medium. We haven't tested either model of the grains against a measured film, and grains of a size between them can give a value outside both.", "The free electrons' plasma energy is 4.31 eV (0.9 across c and 7.4 along c). The plasmon is given for light polarised along c, where the crystal conducts best. That polarisation's ε₁ first rises through zero at 2.59 eV, but with an ε₂ of 4.3 that is too damped to count as a plasmon. With such a loss a zero counts only if its width is under a fifth of its energy, and this one's width is 0.62 eV. The lowest zero that is sharp, or has little loss, is the plasmon at 9.88 eV.", "Up to 8 eV, the mean ε₂ of the transitions between bands has local peaks of 6.4 at 1.5 eV, 9.2 at 2.8 eV and 4.2 at 7.5 eV. For light polarised along c, the ε₂ of the transitions between bands is already over 1 at 0.3 eV, the lowest energy that is looked at, so no onset is given. But it falls under 1 higher up. Counting only energies below 5 eV, it stays there longest from 0.32 eV, and that stretch ends at 0.83 eV. A clear window, in which it stays under 1 just above the plasmon, is looked for only where the plasmon lies under 5 eV.", "At 633 nm, by axis, ε is 11 + 5.0i across c and −9.8 + 6.0i along c. Depending on the polarisation, it reflects 32% across c and 74% along c, a contrast of 42 points.", "Between 0.5 and 5 eV, a small sphere of it in water absorbs with its most prominent peak at 2.42 eV, where its cross-section for each volume is 33 μm² per μm³ and ε is −3.3 + 3.1i for the polarisation that absorbs most. By 5 eV that cross-section has risen further, to 53. The sphere's plasmon needs ε₁ near −3.5 and a small ε₂.", "From 0.42 eV to 2.42 eV the crystal is hyperbolic: ε₁ is negative for one polarisation and positive for another, and in both larger in size than ε₂. The loss matters least at 1.26 eV, where ε is 10 + 3.9i across c and −21 + 8.0i along c. Its lower end is set by the positive ε₁, and just beyond it ε is 6.8 + 7.0i across c. Its upper end is set by the negative ε₁, and just beyond it ε is −3.1 + 3.1i along c.", "Its free electrons move almost only along one direction. Such a metal often opens a gap by a Peierls distortion, which needs a larger cell or less symmetry than the relaxation allows."]}, "run_times": {"this_property": ["r²SCAN+rVV10 single point with independent-particle optics (5 atoms, 400 k-points, 200-point k-mesh for the optics, 84 bands, k·p interpolation between the k-points): 47 s on 4 vCPUs (AMD EPYC)."]}}